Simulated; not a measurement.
{"material": "amorphous SiO₂/largely crystalline HfO₂ with an oxide layer of 75% Sm and 25% P", "family": "dipole layers between amorphous silica and largely crystalline hafnia", "design": {"dopant": "Sm", "codopant": "P", "share": 25}, "added_cations_1e14_per_cm2": {"P": 1.81, "Sm": 5.44}, "method": "Learned potentials made this structure. NEP89 quenched the two films, and PET-MAD relaxed them, and then, with every mass set to 25 u, melted the middle of the stack at 5000 K, held it at 3200 K for 4.5 ps, cooled it to 1400 K in 9 ps and then to 100 K, and relaxed it. r²SCAN in our DFT code at 500 eV (PAW, Γ point, dipole correction) then relaxed it for up to 12 steps, towards 0.12 eV/Å. Atoms tagged 0 stayed where the potentials put them, and those tagged 2 moved as one body. The undoped stacks' and crystalline oxides' values were calculated beforehand in our DFT code, with the same PAW files. A threshold shift is the vacuum step of a blank, which is the same stack with a layer of HfO₂, less this stack's. The learned potential is poor for open 4f shells, so it melted Y in place of Sm, and only the DFT relaxation tells the two apart. There Sm is trivalent, with its 4f electrons held in the core, so their levels are left out of the gap. In trials with P alone, no chain of bonds joined the silica to the hafnia in 3 of 16 cells. The shift of such a cell is that of two separate faces with the oxide between them, and not of a bonded gate stack.", "check_against_measurements": "This method missed its check: for six elements, differences between mean shifts were 0.32 V off, where 0.25 was allowed and predicting no change gives 0.44. That supports a large change's direction, and not its size. The other quantities are unchecked. No measured shift was compared for P. No measured shift was compared for Sm.", "limits": "There is no silicon channel, gate metal or fixed charge, and the layer was put at the interface by hand. The potentials have no explicit long-range electrostatics. PET-MAD's energies favour large dipoles more than r²SCAN's do, so it probably exaggerates differences between layers. The slab's free faces can set its gap. The melt's height is fixed by an assumed volume for each oxide, which the added thickness mostly repeats.", "note": "This is one small glass. Its step scatters from glass to glass by 0.6 to 1.2 V, depending on the layer, so only the mean of many is a prediction. A state's shares are as our DFT code divides it among the atoms, and another division would give other shares.", "caution": "Some of these results are doubtful; see the notes after them.", "zero_of_the_shifts": "The blank only adds HfO₂ to HfO₂, which should shift nothing, yet its vacuum step lies 0.26 ± 0.05 V from that of the stack with no layer, for an unknown cause. So the zero of these shifts is unsure by about that much, and those from the blank were mostly more negative than the measured ones.", "threshold_shift_of_all_cells_V": {"mean": -0.531, "standard_error": 0.08, "cells": 126, "mean_from_the_stack_with_no_layer": -0.278}, "r2SCAN": {"vacuum_step_hafnia_less_silica_eV": -0.381, "slab_gap_eV": 4.009, "highest_filled_state_shares": {"O": 0.96, "Si": 0.0, "Hf": 0.02, "Sm": 0.01, "P": 0.01}, "lowest_empty_state_shares": {"O": 0.62, "Si": 0.13, "Hf": 0.18, "Sm": 0.06, "P": 0.01}, "threshold_shift_V": -1.112, "largest_force_left_eV_per_angstrom": 0.076, "dopants": {"P": {"effective_coordination_number": 3.95, "oxygen_bond_angstrom": 1.541, "share_of_its_oxygens_on_Si": 0.38, "share_of_its_oxygens_on_Hf": 0.25}, "Sm": {"effective_coordination_number": 5.42, "oxygen_bond_angstrom": 2.332, "share_of_its_oxygens_on_Si": 0.11, "share_of_its_oxygens_on_Hf": 0.74}}, "Si_O_Si_bridges": 45, "oxygens_on_one_Si": 6, "O_O_bonds": 0}, "HSE06_on_that_structure": {"vacuum_step_hafnia_less_silica_eV": -0.458, "slab_gap_eV": 5.043}, "structure_from_the_learned_potentials": {"cell_angstrom": [10.5, 10.5, 30.0], "elements": "O Si Si O O Si Si O O Si O O Si O O O O O Si O O O O O O O O O Si O O Si O O O Si Si O O O Si O O O Si O O Si O O Si Si Si O Si O O O O Si O O Si Si Si O Si Si O O O O Hf Hf O Hf Hf O O O Hf Hf O O O O O O O O O O Hf O O O Hf Hf Hf O O O O O O Hf O Hf O O O O O O O O O Hf Hf Hf O O O Hf O O O Hf O O Hf Hf Hf O O Hf O O Hf O O Hf O Hf O O Sm O O O O O O Sm Sm O O O P O O O Sm Sm P Sm", "tags": "1000101111101001001100001010101011101111000010000101110001101010001001101211121122121222121222211212211122211212112222212111111212112122221111221111111111111111111111", "positions_angstrom": [[0.25, 0.215, 10.091], [2.773, 7.508, 6.268], [5.548, 6.995, 7.072], [3.584, 1.217, 8.013], [2.925, 0.339, 10.324], [3.217, 6.475, 8.778], [9.778, 4.946, 10.784], [1.57, 1.822, 11.988], [7.702, 9.456, 14.667], [7.1, 8.855, 13.297], [7.585, 2.66, 9.348], [2.497, 7.604, 7.868], [1.515, 0.426, 11.148], [8.548, 8.969, 6.11], [0.393, 4.509, 6.847], [10.423, 8.231, 13.116], [6.854, 7.806, 7.584], [10.115, 5.268, 9.21], [3.554, 1.599, 9.56], [5.974, 7.622, 13.655], [9.142, 8.653, 8.68], [6.147, 5.694, 6.311], [2.276, 0.732, 5.881], [8.913, 0.657, 7.647], [0.283, 3.734, 11.027], [10.33, 0.14, 5.503], [1.636, 9.759, 12.248], [8.212, 4.478, 7.554], [1.027, 8.287, 11.928], [4.796, 1.503, 5.731], [8.34, 4.433, 11.288], [2.027, 4.667, 6.8], [3.075, 6.52, 10.336], [8.839, 0.828, 12.619], [5.079, 1.937, 9.968], [0.05, 9.358, 9.101], [6.024, 3.168, 9.509], [8.048, 7.899, 12.387], [6.55, 10.097, 12.369], [2.066, 7.145, 12.477], [6.69, 4.342, 7.011], [7.545, 0.778, 5.387], [4.416, 7.71, 6.116], [2.776, 3.269, 6.391], [7.545, 0.767, 11.727], [5.593, 3.934, 8.153], [2.401, 5.958, 5.833], [9.656, 5.201, 7.662], [9.346, 6.672, 7.051], [6.923, 2.366, 12.247], [8.824, 0.057, 6.115], [1.781, 3.252, 11.254], [9.303, 7.063, 13.021], [0.668, 8.288, 10.289], [1.202, 10.078, 6.208], [2.55, 5.073, 8.289], [4.798, 6.534, 8.432], [10.004, 6.186, 11.79], [2.63, 2.899, 9.91], [6.364, 1.635, 6.144], [5.875, 4.242, 10.719], [6.475, 1.238, 7.726], [6.941, 3.98, 11.9], [3.366, 1.736, 6.498], [7.773, 1.135, 8.71], [0.888, 9.844, 7.799], [2.979, 6.008, 11.838], [8.456, 7.984, 7.376], [6.737, 3.186, 5.899], [2.534, 4.467, 12.038], [7.687, 0.344, 10.13], [1.851, 8.677, 5.615], [2.778, 0.944, 18.594], [4.586, 2.181, 24.187], [8.67, 4.251, 18.368], [8.082, 3.767, 20.278], [0.968, 8.81, 20.448], [2.835, 1.033, 24.611], [4.416, 0.595, 19.775], [9.984, 7.393, 20.636], [2.833, 10.099, 23.084], [6.338, 10.097, 23.082], [4.231, 0.845, 17.123], [4.585, 3.434, 22.606], [2.706, 6.255, 17.116], [6.338, 8.724, 24.552], [9.836, 8.724, 24.564], [8.096, 8.686, 22.601], [6.633, 6.713, 17.157], [2.833, 6.286, 24.613], [6.645, 10.017, 20.938], [4.586, 0.71, 22.796], [9.833, 4.844, 23.088], [8.085, 5.962, 22.793], [6.336, 1.032, 24.61], [2.842, 9.331, 21.018], [8.07, 8.116, 20.641], [4.585, 7.432, 24.184], [2.702, 5.081, 18.785], [1.077, 8.686, 22.601], [8.088, 3.436, 22.604], [9.706, 9.941, 20.888], [6.105, 7.534, 20.729], [6.892, 2.159, 19.953], [1.084, 0.713, 22.795], [2.832, 4.845, 23.091], [4.584, 5.959, 22.798], [1.009, 3.07, 20.486], [9.902, 4.576, 20.958], [6.337, 3.474, 24.558], [9.979, 0.977, 15.34], [8.087, 0.713, 22.792], [4.663, 7.971, 18.694], [4.706, 4.921, 18.874], [1.084, 3.435, 22.608], [2.831, 8.725, 24.552], [6.335, 6.284, 24.611], [8.087, 2.18, 24.186], [6.335, 4.846, 23.088], [6.028, 6.375, 19.075], [4.586, 8.684, 22.601], [9.961, 6.657, 17.372], [8.022, 6.254, 19.663], [8.198, 0.594, 19.76], [8.55, 3.34, 15.712], [8.449, 0.796, 17.759], [9.531, 2.173, 19.994], [8.087, 7.432, 24.184], [3.033, 2.937, 18.85], [9.831, 3.472, 24.562], [1.297, 7.805, 17.328], [1.27, 0.019, 15.552], [1.082, 7.433, 24.185], [6.335, 4.611, 20.899], [9.832, 6.28, 24.613], [9.836, 10.094, 23.086], [9.835, 1.029, 24.613], [1.083, 5.96, 22.797], [4.765, 9.173, 20.359], [1.471, 6.811, 19.32], [2.642, 4.475, 20.87], [10.033, 5.855, 19.234], [2.835, 3.475, 24.563], [1.084, 2.179, 24.19], [5.734, 1.328, 15.115], [0.002, 9.065, 16.332], [8.454, 9.289, 16.746], [1.558, 1.239, 20.199], [1.366, 1.218, 17.096], [8.049, 9.088, 18.924], [0.797, 4.198, 18.721], [2.48, 8.751, 16.051], [6.562, 5.037, 13.152], [4.806, 2.986, 20.312], [8.303, 5.433, 16.273], [8.933, 6.339, 14.388], [5.087, 9.512, 15.681], [4.484, 6.112, 12.433], [4.575, 0.481, 15.658], [4.945, 5.823, 14.926], [1.554, 9.384, 18.626], [3.212, 0.605, 14.889], [4.446, 7.595, 16.378], [7.974, 1.497, 14.542], [5.501, 6.138, 13.581], [9.828, 2.386, 17.237]]}, "structure_after_r2SCAN": {"cell_angstrom": [10.5, 10.5, 30.0], "elements": "O Si Si O O Si Si O O Si O O Si O O O O O Si O O O O O O O O O Si O O Si O O O Si Si O O O Si O O O Si O O Si O O Si Si Si O Si O O O O Si O O Si Si Si O Si Si O O O O Hf Hf O Hf Hf O O O Hf Hf O O O O O O O O O O Hf O O O Hf Hf Hf O O O O O O Hf O Hf O O O O O O O O O Hf Hf Hf O O O Hf O O O Hf O O Hf Hf Hf O O Hf O O Hf O O Hf O Hf O O Sm O O O O O O Sm Sm O O O P O O O Sm Sm P Sm", "tags": "1000101111101001001100001010101011101111000010000101110001101010001001101211121122121222121222211212211122211212112222212111111212112122221111221111111111111111111111", "positions_angstrom": [[0.266, 0.202, 10.094], [2.773, 7.508, 6.268], [5.548, 6.995, 7.072], [3.584, 1.217, 8.013], [2.928, 0.305, 10.319], [3.217, 6.475, 8.778], [9.838, 4.82, 10.752], [1.63, 1.794, 12.005], [7.952, 9.117, 14.475], [7.192, 8.583, 13.18], [7.617, 2.648, 9.322], [2.497, 7.604, 7.868], [1.525, 0.401, 11.162], [8.548, 8.969, 6.11], [0.393, 4.509, 6.847], [10.38, 8.165, 12.983], [6.854, 7.806, 7.584], [10.115, 5.268, 9.21], [3.591, 1.555, 9.568], [6.05, 7.394, 13.685], [9.142, 8.653, 8.68], [6.147, 5.694, 6.311], [2.276, 0.732, 5.881], [8.913, 0.657, 7.647], [0.343, 3.594, 10.876], [10.33, 0.14, 5.503], [1.645, 9.723, 12.255], [8.212, 4.478, 7.554], [1.053, 8.25, 11.885], [4.796, 1.503, 5.731], [8.426, 4.283, 11.283], [2.027, 4.667, 6.8], [3.038, 6.518, 10.328], [8.966, 0.651, 12.417], [5.128, 1.863, 9.937], [0.05, 9.358, 9.101], [6.04, 3.119, 9.48], [8.046, 7.557, 12.243], [6.658, 9.867, 12.298], [2.13, 7.158, 12.492], [6.69, 4.342, 7.011], [7.545, 0.778, 5.387], [4.416, 7.71, 6.116], [2.776, 3.269, 6.391], [7.579, 0.611, 11.674], [5.593, 3.934, 8.153], [2.401, 5.958, 5.833], [9.656, 5.201, 7.662], [9.346, 6.672, 7.051], [6.972, 2.182, 12.136], [8.824, 0.057, 6.115], [1.836, 3.216, 11.249], [9.375, 6.89, 12.944], [0.7, 8.27, 10.252], [1.202, 10.078, 6.208], [2.55, 5.073, 8.289], [4.798, 6.534, 8.432], [10.157, 6.012, 11.779], [2.737, 2.885, 9.941], [6.364, 1.635, 6.144], [5.938, 4.156, 10.71], [6.475, 1.238, 7.726], [7.019, 3.798, 11.852], [3.366, 1.736, 6.498], [7.773, 1.135, 8.71], [0.888, 9.844, 7.799], [3.007, 5.994, 11.829], [8.456, 7.984, 7.376], [6.737, 3.186, 5.899], [2.503, 4.472, 12.044], [7.648, 0.267, 10.059], [1.851, 8.677, 5.615], [3.179, 0.218, 18.528], [5.118, 1.503, 24.08], [9.12, 3.637, 18.359], [8.624, 3.033, 20.23], [1.473, 8.1, 20.383], [3.367, 0.355, 24.504], [4.911, -0.186, 19.533], [10.463, 6.722, 20.621], [3.365, 9.421, 22.977], [6.87, 9.419, 22.975], [4.588, 0.721, 17.039], [5.118, 2.756, 22.498], [3.165, 5.671, 17.045], [6.87, 8.046, 24.445], [10.368, 8.045, 24.456], [8.629, 8.008, 22.494], [6.954, 5.966, 17.133], [3.365, 5.607, 24.506], [7.176, 9.34, 20.812], [5.118, 0.032, 22.69], [10.365, 4.166, 22.981], [8.617, 5.284, 22.686], [6.869, 0.354, 24.503], [3.356, 8.66, 20.913], [8.577, 7.521, 20.493], [5.117, 6.754, 24.077], [3.173, 4.478, 18.701], [1.609, 8.008, 22.494], [8.62, 2.758, 22.497], [10.217, 9.27, 20.782], [6.646, 6.866, 20.663], [7.428, 1.454, 19.938], [1.617, 0.035, 22.688], [3.364, 4.167, 22.984], [5.116, 5.281, 22.691], [1.591, 2.418, 20.364], [10.428, 3.908, 20.859], [6.869, 2.796, 24.452], [10.319, 0.21, 15.342], [8.62, 0.035, 22.685], [5.058, 7.175, 18.746], [5.146, 4.163, 18.767], [1.616, 2.757, 22.501], [3.363, 8.047, 24.445], [6.867, 5.606, 24.504], [8.62, 1.502, 24.079], [6.867, 4.168, 22.98], [6.499, 5.611, 19.09], [5.118, 8.006, 22.494], [10.522, 6.012, 17.308], [8.53, 5.753, 19.43], [8.737, -0.068, 19.635], [9.181, 2.892, 15.592], [8.856, 0.327, 17.667], [10.103, 1.509, 19.836], [8.619, 6.754, 24.076], [3.308, 2.259, 18.878], [10.363, 2.794, 24.455], [1.794, 7.184, 17.259], [1.766, -0.627, 15.441], [1.614, 6.755, 24.078], [6.887, 3.995, 20.73], [10.364, 5.602, 24.506], [10.368, 9.416, 22.979], [10.367, 0.351, 24.506], [1.615, 5.282, 22.69], [5.272, 8.466, 20.301], [1.96, 6.215, 19.269], [3.153, 3.892, 20.785], [10.504, 5.236, 19.194], [3.367, 2.796, 24.456], [1.616, 1.501, 24.083], [6.093, 0.99, 15.021], [0.572, 8.306, 16.056], [9.029, 8.889, 16.484], [2.103, 0.55, 20.202], [1.816, 0.527, 17.001], [8.639, 8.51, 18.751], [1.275, 3.614, 18.606], [3.023, 8.304, 16.13], [6.635, 4.865, 13.076], [5.273, 2.262, 20.185], [8.78, 4.97, 16.229], [9.088, 6.185, 14.334], [5.613, 9.229, 15.939], [4.57, 6.03, 12.29], [5.006, 0.136, 15.683], [4.912, 5.492, 14.742], [1.948, 8.783, 18.564], [3.687, 0.038, 14.828], [5.001, 7.135, 16.411], [8.361, 1.095, 14.522], [5.544, 5.926, 13.477], [10.386, 1.882, 17.226]]}, "notes_on_the_results": {"known_limit": "Where our DFT code holds a lanthanide's 4f shell in the core, it uses pslibrary's PAW files with an added f projector. That projector was set by agreement with VASP, so a repeat in VASP isn't wholly independent. "}, "run_times": ["melt and quench of 2 cells with the learned potential PET-MAD, 64 runs (166 atoms): 2,978 to 6,451 s each on 4 vCPUs (AMD EPYC, Intel Xeon).", "r²SCAN relaxation in our DFT code, 128 runs (166 atoms): 169 to 1,270 s each on 16 vCPUs (AMD EPYC, Intel Xeon).", "HSE06 single point in our DFT code, 3 runs (166 atoms): 434 to 578 s each on 16 vCPUs (AMD EPYC)."]}